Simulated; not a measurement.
{"film": "Ru", "face": "Ru(0001)", "precursor": "Ru(CO)5", "co_reactants": ["CH3CH(CH3)OH"], "about": "A calculated cycle of thermal atomic layer deposition (ALD), in growth on one face of the film itself, so it says nothing of nucleation on another material. Its values are calculated, and use a measurement only where they say so. The precursor and the process may never have been tried, and volatility wasn't calculated. * marks an adsorbed species, (g) a gas and (s) a solid. Formulas show which atoms are joined, and no multiple bonds.", "caveat": "In rev-vdW-DF2's tests of this slab with Cl, CO and an adatom, a finer k-mesh than the energies' moved an energy of adsorption by up to 0.01 eV (0.5%), a wider cell (where the site was the same) by 0.01 eV (0.6%), and more held layers by 0.07 eV (3.3%), where the percentages are of those energies' mean size.", "series": ["Thermal ALD on Ru(0001) with CH3CH(CH3)OH, in which the metal's precursor changes", "Thermal ALD on Ru(0001) from Ru(CO)5, in which the co-reactant changes", "Thermal ALD from Ru(CO)5 and CH3CH(CH3)OH, in which the film or its face changes"], "conditions": "Ru(CO)5 at 10 Pa for 2 s, then CH3CH(CH3)OH at 100 Pa for 10 s, each followed by 5 s in vacuum.", "method": {"slab": "The slab was cut from the crystal at rev-vdW-DF2's lattice (a = 2.711, c = 4.276 Å), and is 6.4 Å thick, with its lowest 50% of atoms held.", "dft": "Plane-wave PAW DFT in our DFT code. Each adsorbed fragment and each step was calculated alone on a slab about 11 to 14 Å wide. Learned potentials proposed poses and paths, and rev-vdW-DF2 gave the structures and the adsorbates' harmonic vibrations. r²SCAN+rVV10, optB88-vdW and RPBE are single points on those. optB88-vdW is close kin to rev-vdW-DF2, so their agreement shows little. RPBE has no dispersion, and can leave a molecule unbound on those structures, which acts as a false barrier to its landing, so its kinetics means little for bulky precursors.", "network": "The steps were listed by rule: the loss of each ligand, the scissions of small fragments, chosen transfers of H and of ligands, and the ways to volatile products. A step outside that list may be faster. A metal complex or silane that any of our cycles doses is taken only in the pose in which it lands, even where a step makes it on the face. Some have a form that is lower by 0.2 to about 2 eV, so such a step can be far too slow. A larger ligand breaks down only by the one or two routes that a rough search with the learned potential PET-MAD found easiest, and takes H in one order. That choice matters: for one Ru precursor, adding other cycles' carbon fragments cut the growth 7 to 600 times, and the precursor's own deposition thousands of times.", "rates": "Harmonic transition-state theory, on the adsorbates' own modes less a saddle's lowest, with those under 50 cm⁻¹ raised to that, and ideal gases with their full entropy. There's no tunnelling, and equivalent paths count once. Diffusion and a molecule's landing in its adsorbed state are assumed to have no barrier. An atom joins or leaves a solid, with no barrier, as a bare adatom. On a flat face a lone one usually lies well above the solid, so the last ligand may leave more easily at a real step or island. A metal atom can also do so with one of the face's O, as at a kink, and in a further run with one halogen. Either can give etching, which may or may not be real. Where DFT's layers of a compound film's own elements, or of Al or Zn, gather into islands, atoms also pass straight between those and the solids, which can speed etching as well as growth, though a step's values are a lone adatom's. Other atoms first have to leave theirs.", "simulation": "Our own mean-field rate equations, with 15 sites a nm² and nothing fitted to measurements, ran from the clean face for up to 100 cycles. Residues can go on building up for thousands, so even a growth that isn't marked as still changing may later fall, or stop. By-products never return, one with a metal, Si or B but no C or H leaves no faster than its vapour pressure in that functional allows (where it isn't also a reactant, and the calculated solids and 100 Pa of O2 can make it up; RPBE's is often many powers of ten above the others', and can give false etching), and the face keeps its structure. In a cycle, residues stay on top and block the face, and a solid that their chemical potentials favour is only noted. The precursor was also run by itself, on the steps that all its cycles on this face share, and once more with its metal's carbides, nitrides, oxides and phosphides free to grow and one atomic layer of the film within reach. Any carbon of its own can also become graphite, with no barrier, in a third such run, and in no other. In those three its own O, and its N except on a nitride, are crowded as its other fragments are. No other solid has a surface of its own, so the model can miss the growth of an oxide that ends a real window. The cycles ended sooner only where they repeated exactly, or were very slow to integrate. Any others are marked as still changing if their deposit varied by over 5% plus 0.005 atoms a nm² in the last 30, unless they swing. A swing's mean can depend on the time steps. Bare foreign adatoms that are under 1e-20 a site name no solid, unless the face also holds islands of them, or bare carbon chains.", "crowding": "A fragment's binding weakens as in DFT's layers of it, or of one with the same two or more atoms other than H, and steeply beyond the densest, which a small cell can make too sharp for a large ligand. Any other, and NH3, is raised by the layer's spreading pressure times its van der Waals footprint, and if it's volatile by at most its binding. Any attraction in DFT's layers is left out, unless single atoms gather into islands. A gas with a calculated vapour pressure counts as volatile above 1e-4 Pa, a sharp switch that can itself start or stop the growth. Only this cycle's own layers lend their curves, so another cycle on this face may crowd the same fragment differently. A molecule that may lie on top of the layer takes almost no room, so one that evaporates slowly can pile up past a layer. A metal complex's saddle is raised as its reactants are, and any other by the mean of its two sides. There are no hydrogen bonds between unlike species, so NH3 and H2O are hindered too much. In 5678 of our rev-vdW-DF2 calculations of a fragment or a saddle in a layer of another, made after this rule was chosen, the mean rise was 0.52 eV, and 0.80 eV by this rule, whose mean error was 0.50 eV (77% of the rises' mean size). 40% of those layers were of O, CO, Cl or F, and 75% on pure metals. A full layer can jam, since a step's products need their whole size in it, which can give a false lack of growth. Growth can be very sensitive to those sizes: making one residue 7% smaller cut one cycle's a hundredfold, and giving fragments that differ only in H their own sizes, in place of one, moved some onsets by over 200 K, in several functionals alike. The model also assumes that H crowds only H, that bare metal atoms crowd only each other, that a co-reactant's own O, N, halogen, Si, B, Al or Zn species crowd only each other (but for O beside a halide or oxide precursor), and that all the rest crowd each other. In DFT's layers those groups do crowd each other. The assumption stands in for a real layer's defects and for reactions on top of it, so the groups' amounts can add up to more than a real face holds. One further run has a single group. Where a layer was calculated in two cells, and its lone fragment binds more strongly in the wider one than in the narrower, that gain is left out, as is any smaller repulsion."}, "checks_against_measurements": ["This model missed our pass mark against published processes (70% of each outcome right, and temperatures within 50 K, better than guessing their median and 75% in order). So did an earlier version, whose cases guided its changes. It ran at its own doses, on flat faces, and is fitted to no case, but wasn't built blind to any. Growth counted, self-limited or not, at any temperature that the paper tried, unless one foreign solid stayed favoured. The figures are rev-vdW-DF2's. Its new cases are too few for a pass. Of 6 processes that grew the metal, it grew it in 3, but all of those are just old cases with one more dose. In 6 that grew an oxide or a nitride, it grew no metal, but nothing else either. For 7 precursors, its temperatures of decomposition were a mean 219 K from the published ones (42% of the absolute temperature; +162 K with its sign), or 120 K (23%; +40 K) if their carbon can become graphite, against 85 K for guessing their median. Many of the published ones are only upper bounds, and one is disputed. On the old cases, which are no test of the changes, it grew the metal in 19 of the 24 that did (RPBE in 4, and rev-vdW-DF2 in 2 if every adsorbate crowds every other), and wrongly in 3 of the 11 that didn't. It was off by 78 K (16%; +58 K) in 18 lowest reported temperatures of growth, against 47 K for guessing, and by 267 K (50%; +255 K) in 8 of decomposition, or 126 K (24%; +37 K) with graphite, against 86 K. Temperatures outside 50 to 650 °C count as those ends, and without graphite 9 of the 15 precursors didn't decompose below 650 °C. Most of the processes that grew the metal burn the ligands of Ru, Rh or Ir, and none confirms the model's growth from a chloride, or of a silicide or an aluminide.", "Against the tabulated enthalpies of 26 whole reactions of 12 precursors (halides, carbonyls and RuO₄), for each molecule of precursor, the mean absolute error was 1.57 eV (47% of the mean size) in rev-vdW-DF2, 1.59 (47%) in r²SCAN+rVV10, 1.94 (57%) in optB88-vdW and 1.76 (52%) in RPBE. Every one was too far uphill in every method, so the methods' spread doesn't show this error. VASP repeated three of them in all but RPBE, and was a further 0.05 to 0.36 eV uphill (2% to 13% of the error). In rev-vdW-DF2, 93 differences between them of over 0.3 eV (5.1 on average) were 15% off, and 95% had the right sign. So rev-vdW-DF2 missed our pass mark (0.5 eV and 15%). For 3 that burn two precursors' ligands, the mean absolute error was 5.53 eV (8.9% of the mean size) in rev-vdW-DF2, 4.46 (7.1%) in r²SCAN+rVV10, 5.67 (9.1%) in optB88-vdW and 4.88 (7.8%) in RPBE. So rev-vdW-DF2 missed our pass mark (the same).", "Against 15 barriers of small molecules on Ru, Rh, Ir and NiAl, derived from measurements (three are those of functionals that match molecular beams, one of them RPBE), the mean absolute error was 0.41 eV (46% of the mean size) in rev-vdW-DF2, 0.50 (55%) in r²SCAN+rVV10, 0.35 (39%) in optB88-vdW and 0.16 (18%) in RPBE. On average rev-vdW-DF2 put the 7 from the gas 0.56 eV (77%) too low, the 5 splittings on the surface 0.29 eV (31%) too low and the 3 recombinations 0.28 eV (22%) too high. In rev-vdW-DF2, 29 differences between them of over 0.2 eV (0.87 on average) were 58% off, and 86% had the right sign. So rev-vdW-DF2 missed our pass mark (0.2 eV and 25%, with differences under 50% off and 85% right in sign). RPBE met it. Trends between faces are barely tested. No measured case had a halogen, a precursor or a large ligand, or was on Mo or a silicide.", "Against 9 binding energies of H, O and small molecules on Ru, Rh and Ir, derived from measurements, the mean absolute error was 0.33 eV (29% of the mean size) in rev-vdW-DF2, 0.49 (43%) in r²SCAN+rVV10, 0.33 (29%) in optB88-vdW and 0.29 (25%) in RPBE. In rev-vdW-DF2, all of them were too strong. RPBE's error is mostly that of NH₃ and two alkanes, which it binds too weakly or not at all. In rev-vdW-DF2, 7 differences between them of over 0.2 eV (0.61 on average) were 25% off, and 100% had the right sign. So rev-vdW-DF2 missed our pass mark (0.2 eV and 25%, with differences under 50% off and 85% right in sign). Trends between faces are barely tested. No measured case had a halogen, a precursor or a large ligand, or was on Mo or a compound."], "this_network": {"fragments": 57, "steps": {"with a saddle": 77, "with no saddle on their lowest proposed path": 3, "with an estimated top": 1}, "layers": 10}, "how_steps_are_given": "Each functional's list is the reaction energy and the barrier (electronic, in eV), and log10 of the rate constant per second at 200, 300 and 400 °C. All are for the bare face, and count from reactants that lie apart, so crowding changes them. A rate is the constant times each reactant's coverage, and a landing's is for one site at its dose's pressure. The bonds and the prefactor are rev-vdW-DF2's, and the prefactor goes with the electronic barrier at 300 °C. The lists of fastest steps rank only scissions, chosen transfers and desorption, and not additions or most other reverse steps, which may be faster.", "cycle": {"simulation": "rev-vdW-DF2's at 75 °C", "outcome": "unlimited growth", "its last cycle's balance for each Ru atom, to two figures, without traces but with side reactions, which an endless supply of gas can make huge": "Ru(CO)5(g) → Ru(s) + 5 CO(g)", "route": "One closed route along that cycle's net flows, for one unit of Ru. Others run beside it, so its net reaction needn't be the balance. On balance this route takes up no CH3CH(CH3)OH.", "net": {"reaction": "Ru(CO)5(g) → Ru(s) + 5 CO(g)", "electronic energy, and free energy at 200, 300 and 400 °C with each gas at 1 bar, in eV": {"rev-vdW-DF2": [3.42, 0.5, -0.06, -0.6], "r²SCAN+rVV10": [3.63, 0.71, 0.15, -0.39], "optB88-vdW": [3.33, 0.4, -0.15, -0.7], "RPBE": [3.18, 0.25, -0.3, -0.85]}, "agreement": "The functionals disagree on the sign at 300 °C, where they differ by up to 0.45 eV, or 273% of its mean size.", "by_other_methods": {"about": "Enthalpy at 298 K, partly from measurement. The gases and the solid's free atoms are in each method, in Gaussians, with rev-vdW-DF2's vibrations. The atoms condense by their elements' measured enthalpies of sublimation (CRC Handbook, 2000), and a compound forms from its elements in rev-vdW-DF2. It has no spin–orbit coupling, whose lowering of a heavy atom would put deposition further downhill. No rate or simulation uses it. Against the tabulated enthalpies of 12 reductions of gaseous halides and oxides by H₂, the mean absolute error was 0.46 eV (20% of the mean size) in ωB97M-V, 0.55 (23%) in ωB97M(2) and 0.35 (15%) in CCSD(T). So ωB97M-V missed our pass mark (0.5 eV and 15%). On the 26 reactions by which the slabs' methods were checked, the mean absolute error was 0.72 eV (21% of the mean size) in ωB97M-V, 0.85 (25%) in ωB97M(2) and 0.32 (9.4%) in CCSD(T). On the 3 that burn ligands, the mean absolute error was 1.68 eV (2.7% of the mean size) in ωB97M-V, 1.68 (2.7%) in ωB97M(2) and 0.32 (2.1%) in CCSD(T) (on the 1 that gave a value). No scored case had Rh or Ir.", "enthalpy_at_25_°C_eV": {"CCSD(T)": 1.84, "ωB97M-V": 1.41, "ωB97M(2)": 2.31}}}, "doses": [{"dose": "Ru(CO)5", "sum": "Ru(CO)5(g) → Ru(s) + 5 CO(g)", "steps": [{"step": "Ru(CO)5(g) → Ru(CO)5*", "rev-vdW-DF2": [-4.55, 0.0, 3.7, 3.7, 3.6], "r²SCAN+rVV10": [-5.32, 0.0, 3.7, 3.7, 3.6], "optB88-vdW": [-4.32, 0.0, 3.7, 3.7, 3.6], "RPBE": [-2.15, 0.0, 3.7, 3.7, 3.6]}, {"step": "Ru(CO)5* → Ru(CO)4* + CO*, with no saddle by assumption", "note": "Many starts of Ru(CO)5* fell apart as they relaxed on the learned potential PET-MAD, so the simulation lets it split and rejoin with no saddle, beside any path that has one. DFT didn't test that.", "reaction_energy_eV": {"rev-vdW-DF2": -0.22, "r²SCAN+rVV10": -0.18, "optB88-vdW": -0.19, "RPBE": -0.45}}, {"step": "Ru(CO)4* → Ru(CO)3* + CO*", "rev-vdW-DF2": [-0.49, 0.24, 11.0, 11.5, 11.9], "r²SCAN+rVV10": [-0.46, 0.36, 9.8, 10.5, 11.0], "optB88-vdW": [-0.59, 0.1, 12.5, 12.8, 12.9], "RPBE": [-0.72, 0.0, 13.0, 13.1, 13.1], "bonds_at_the_saddle": "Ru–O 2.75 Å", "log10_prefactor": 13.6}, {"step": "Ru(CO)3* → Ru(CO)2* + CO*", "note": "Its top isn't a converged saddle, but is held where a learned potential's was.", "rev-vdW-DF2": [-0.11, 0.21, 11.0, 11.3, 11.6], "r²SCAN+rVV10": [-0.18, 0.24, 10.7, 11.1, 11.4], "optB88-vdW": [-0.08, 0.23, 10.8, 11.2, 11.5], "RPBE": [-0.05, 0.26, 10.4, 10.9, 11.2], "log10_prefactor": 13.2}, {"step": "Ru(CO)2* → Ru(CO)* + CO*", "rev-vdW-DF2": [0.18, 0.41, 9.1, 9.9, 10.5], "r²SCAN+rVV10": [0.25, 0.51, 8.0, 9.0, 9.7], "optB88-vdW": [0.07, 0.33, 10.0, 10.6, 11.1], "RPBE": [-0.23, 0.13, 12.1, 12.4, 12.6], "bonds_at_the_saddle": "Ru–O 3.27 Å", "log10_prefactor": 13.5}, {"step": "Ru(CO)* → Ru* + CO*", "rev-vdW-DF2": [-0.19, 0.27, 10.0, 10.5, 10.9], "r²SCAN+rVV10": [-0.21, 0.27, 9.9, 10.5, 10.8], "optB88-vdW": [-0.22, 0.26, 10.1, 10.5, 10.9], "RPBE": [-0.22, 0.31, 9.6, 10.2, 10.6], "bonds_at_the_saddle": "Ru–C 2.84 Å", "log10_prefactor": 12.9}, {"step": "CO* → CO(g)", "times": "5", "rev-vdW-DF2": [2.03, 2.03, -5.3, -1.7, 0.8], "r²SCAN+rVV10": [2.22, 2.22, -7.3, -3.4, -0.6], "optB88-vdW": [1.99, 1.99, -4.8, -1.3, 1.1], "RPBE": [1.65, 1.65, -1.2, 1.7, 3.7], "log10_prefactor": 16.2}, {"step": "Ru* → Ru(s)", "reaction_energy_eV": {"rev-vdW-DF2": -1.34, "r²SCAN+rVV10": -1.37, "optB88-vdW": -1.26, "RPBE": -1.24}}]}]}, "competing_reactions": {"fastest_steps_of_each_reactant_and_ligand": {"Ru(CO)5*": [{"step": "Ru(CO)5* → Ru(CO)4* + CO*", "rev-vdW-DF2": [-0.22, 0.04, 12.5, 12.6, 12.6], "r²SCAN+rVV10": [-0.18, 0.08, 12.0, 12.2, 12.3], "optB88-vdW": [-0.19, 0.01, 12.8, 12.8, 12.8], "RPBE": [-0.45, 0.0, 13.0, 13.1, 13.1], "bonds_at_the_saddle": "Ru–O 2.89 Å", "log10_prefactor": 12.9}, {"step": "Ru(CO)5* → Ru(CO)5(g)", "rev-vdW-DF2": [4.55, 4.55, -28.8, -20.4, -14.5], "r²SCAN+rVV10": [5.32, 5.32, -37.0, -27.1, -20.2], "optB88-vdW": [4.32, 4.32, -26.4, -18.4, -12.8], "RPBE": [2.15, 2.15, -3.3, 0.7, 3.5], "log10_prefactor": 19.6}], "CH3CH(CH3)OH*": [{"step": "CH3CH(CH3)OH* → CH3CH(CH3)OH(g)", "rev-vdW-DF2": [0.91, 0.91, 7.3, 8.9, 9.9], "r²SCAN+rVV10": [1.1, 1.1, 5.3, 7.2, 8.5], "optB88-vdW": [0.97, 0.97, 6.7, 8.4, 9.5], "RPBE": [0.02, 0.02, 13.0, 13.1, 13.1], "log10_prefactor": 16.9}, {"step": "CH3CH(CH3)OH* → CH3CH(CH3)O* + H*", "rev-vdW-DF2": [-0.79, 0.7, 7.7, 8.6, 9.2], "r²SCAN+rVV10": [-0.89, 0.75, 7.1, 8.1, 8.8], "optB88-vdW": [-0.75, 0.75, 7.1, 8.1, 8.8], "RPBE": [-0.51, 0.87, 5.8, 7.1, 7.9], "bonds_at_the_saddle": "O–H 1.43 Å", "log10_prefactor": 14.7}, {"step": "CH3CH(CH3)OH* → CH3CH(CH2)OH* + H*", "rev-vdW-DF2": [-0.24, 0.6, 7.2, 8.1, 8.7], "r²SCAN+rVV10": [-0.37, 0.57, 7.5, 8.3, 8.9], "optB88-vdW": [-0.09, 0.71, 6.0, 7.1, 7.9], "RPBE": [0.12, 0.86, 4.4, 5.7, 6.7], "bonds_at_the_saddle": "C–H 1.52 Å", "log10_prefactor": 13.3}], "CO*": [{"step": "CO* → CO(g)", "values": "as above"}, {"step": "CO* → C* + O*", "rev-vdW-DF2": [-0.25, 2.03, -8.7, -5.1, -2.5], "r²SCAN+rVV10": [-0.44, 2.07, -9.1, -5.4, -2.8], "optB88-vdW": [-0.18, 2.13, -9.8, -5.9, -3.2], "RPBE": [0.21, 2.42, -12.9, -8.5, -5.4], "bonds_at_the_saddle": "C–O 1.77 Å", "log10_prefactor": 12.8}]}, "the_precursor_alone": {"about": "One dose and purge of the precursor on the clean face at 400 °C, in rev-vdW-DF2's simulation.", "gases_given_off_less_taken_up_per_nm2": {"CO(g)": 650000, "Ru(CO)5(g)": -130000}, "left_on_each_nm2": {}, "one_of_its_routes": "Ru(CO)5(g) → Ru(s) + 5 CO(g)", "steps": [{"step": "Ru(CO)5(g) → Ru(CO)5*", "values": "as above"}, {"step": "Ru(CO)5* → Ru(CO)4* + CO*, with no saddle by assumption", "values": "as above"}, {"step": "Ru(CO)4* → Ru(CO)3* + CO*", "values": "as above"}, {"step": "Ru(CO)3* → Ru(CO)2* + CO*", "values": "as above"}, {"step": "Ru(CO)2* → Ru(CO)* + CO*", "values": "as above"}, {"step": "Ru(CO)* → Ru* + CO*", "values": "as above"}, {"step": "CO* → CO(g)", "times": "5", "values": "as above"}, {"step": "Ru* → Ru(s)", "values": "as above"}]}, "by_thermodynamics": {"about": "Each reactant's most favourable overall reaction by itself or with the film, whatever its rate, among the calculated solids and this network's gases, by rev-vdW-DF2's free energy at 300 °C.", "Ru(CO)5": {"reaction": "Ru(CO)5(g) → Ru(s) + 5/2 C(s) + 5/2 CO2(g)", "electronic energy, and free energy at 200, 300 and 400 °C with each gas at 1 bar, in eV": {"rev-vdW-DF2": [-2.92, -3.33, -3.42, -3.5], "r²SCAN+rVV10": [-3.01, -3.42, -3.51, -3.6], "optB88-vdW": [-2.74, -3.15, -3.24, -3.33], "RPBE": [-2.17, -2.57, -2.67, -2.75]}, "agreement": "The functionals agree on the sign at 300 °C, where they differ by up to 0.84 eV, or 26% of its mean size."}, "CH3CH(CH3)OH": {"reaction": "CH3CH(CH3)OH(g) → 1/2 C(s) + 1/2 CO2(g) + 2 CH4(g)", "electronic energy, and free energy at 200, 300 and 400 °C with each gas at 1 bar, in eV": {"rev-vdW-DF2": [-0.65, -1.7, -1.89, -2.07], "r²SCAN+rVV10": [-0.63, -1.68, -1.87, -2.05], "optB88-vdW": [-0.7, -1.75, -1.94, -2.12], "RPBE": [-0.94, -1.99, -2.18, -2.36]}, "agreement": "The functionals agree on the sign at 300 °C, where they differ by up to 0.31 eV, or 16% of its mean size."}}, "decomposition_in_the_gas": {"method": "Single points in Gaussian bases in our DFT code, on PBE0-D3(BJ) structures, for the single steps that a search with the learned potential OrbMol-v2 found likeliest. Saddles have transition-state theory's rates, and bonds that break without one a ceiling, from rejoining at every collision. The rates are for 10 Pa of the vapour in 100 Pa of N2, and are forward ones alone, so less is lost where the products rejoin. Surfaces, chains and routes of several steps aren't counted, and can be far faster. Against 5 measured rates of silanes' and aluminium alkyls' eliminations at high pressure, the rates were off by a mean factor of 18.1 in ωB97M-V, 19.8 in PBE0-D3(BJ) and 86.0 in r²SCAN-D4. As free-energy barriers, in ωB97M-V, 8 differences between them of over 0.2 eV (0.68 on average) were 29% off, and 100% had the right sign. So ωB97M-V missed our pass mark (tenfold, with differences under 50% off and 85% right in sign). No transition metal's rate was checked, nor the slowing at low pressure. These rates aren't in the simulation.", "Ru(CO)5": {"fastest_at_400_°C": "Ru(CO)5 → Ru(CO)4 + CO", "log10 of a ceiling on the calculated channels' forward rate per second at 200, 300 and 400 °C": {"ωB97M-V": [3.6, 5.0, 5.8], "PBE0-D3(BJ)": [2.6, 4.4, 5.4], "r²SCAN-D4": [2.2, 4.2, 5.2], "ωB97M(2)": [2.8, 4.5, 5.4], "CCSD(T)": [3.7, 5.1, 5.8]}}, "CH3CH(CH3)OH": {"fastest_at_400_°C": "CH3CH(CH3)OH → CH3CHCH2 + H2O", "log10 of the calculated channels' forward rate per second at 200, 300 and 400 °C": {"ωB97M-V": [-16.1, -10.9, -7.3], "PBE0-D3(BJ)": [-15.7, -10.5, -6.9], "r²SCAN-D4": [-14.0, -9.2, -5.6], "ωB97M(2)": [-16.6, -11.3, -7.6], "CCSD(T)": [-16.9, -11.6, -7.8]}}}}, "simulated_growth": {"about": "Simulated every 25 °C. Growth is the metal's atoms a nm² in the last cycle, and counts from 0.15. It's unlimited, as in chemical vapour deposition, if it's over 30 or if a dose of the precursor by itself still deposits over a quarter as much after 200 to 1,900 s of it, on the shared steps, which lack any traps or routes that this cycle's add. That deposit may then still be changing, by tenfold or more. What one reactant deposits otherwise is named at about that share, and etching is a net loss of the metal. Such rates assume an endless supply of gas. Self-limited growth needn't be saturated, since the cycle may clear the residues that stop a reactant by itself. A window is where growth is self-limited, the metal's share of the deposit is within 9 at.% of the film's, the precursor doesn't go on depositing with its residues, and no foreign solid is named. One is named only if it's favoured at the end of every dose (in unlimited growth, of the precursor's), among the elements and the incomplete set of compounds, nearly all binary, that were calculated. The face also has to hold over one atom a nm² of each of its foreign elements, even if only in whole ligands, so a solid may be favoured within a window too. Of several, the one that gains most for each of its atoms is named, though another may be more stable. Where the cycles swing, and no solid passes that test in all of them, one that passes it in over half of them is named. All four functionals put every checked deposition from a halide, a carbonyl or RuO4 too far uphill, by about half of its enthalpy's mean size, so a lack of growth, or etching, may be false even where they agree.", "doubt": "The precursor's carbon has no sink in the model's main runs, so any that stays shuts the face, and limits the growth by assumption. A lack of deposition by the precursor alone, or a window's upper end, is therefore no sign that it's stable. In the other limit, if its carbon can also become graphite with no barrier, which may be too easy, the precursor alone first goes on depositing at 75 °C in rev-vdW-DF2. Only bare C atoms and chains become graphite, so any other fragments can jam the face, and delay that by over 100 K. At 225 °C in rev-vdW-DF2 the cycles don't settle, but swing, and their mean is given. Such swings need the model's uniform layer, and may not be real.", "rev-vdW-DF2": {"outcomes": {"50 °C": "no growth of Ru", "75 °C": "unlimited growth", "100 to 650 °C": "unlimited growth, with solid C favoured"}, "°C": [100, 150, 200, 250, 300, 350, 400], "Ru in a cycle": [3.2, 39, 190, 6800, 5400, 9200, 22000], "Ru from the precursor alone, with no sink for its carbon": [3.2, 57, 1500, 20000, 130000, 140000, 130000], "Ru from the precursor alone, if its residues can form solids, and its carbon graphite, with no barrier": [3.2, 57, 1500, 20000, 130000, 140000, 130000], "still_changing_in_the_last_cycle": "150 to 200 °C", "where_the_layer_swings_from_cycle_to_cycle_so_that_the_last_ones'_mean_is_given": "225 °C", "C left in broken ligands by its first dose": [0, 0, 0, 0, 0, 0, 0], "at_50_°C_where_the_cycles_give_no_growth": {"left_on_each_nm2": {"Ru(CO)5*": 2.6, "CO*": 1.4, "Ru(CO)4*": 0.085}, "most_limiting_step": "CO* → CO(g), in the dose and purge of Ru(CO)5. Its barrier on the bare face is 2.03 eV. Made ten times faster both ways, it raises the growth a few cycles later from 0.097 to 0.29, the most of 4 tried that pile up no residue. Over the last 20 of 200 more cycles the mean growth is 0.29 with that haste, and 0.097 without."}}, "r²SCAN+rVV10": {"outcomes": {"50 to 75 °C": "no growth of Ru", "100 to 125 °C": "unlimited growth", "150 to 650 °C": "unlimited growth, with solid C favoured"}, "°C": [100, 150, 200, 250, 300, 350, 400], "Ru in a cycle": [0.16, 3.5, 19, 230, 490, 4100, 6800], "Ru from the precursor alone, with no sink for its carbon": [0.066, 5.2, 100, 2000, 22000, 130000, 130000], "Ru from the precursor alone, if its residues can form solids, and its carbon graphite, with no barrier": [0.066, 5.2, 100, 2000, 22000, 130000, 130000], "still_changing_in_the_last_cycle": "150 to 225 °C", "C left in broken ligands by its first dose": [0, 0, 0, 0, 0, 0, 0.009], "at_75_°C_where_the_cycles_give_no_growth": {"left_on_each_nm2": {"Ru(CO)5*": 3.2, "CO*": 0.065}, "most_limiting_step": "CO* → CO(g), in the dose and purge of Ru(CO)5. Its barrier on the bare face is 2.22 eV. Made ten times faster both ways, it raises the growth a few cycles later from 0.017 to 0.047, the most of 5 tried that pile up no residue. Over the last 20 of 200 more cycles the mean growth is 0.047 with that haste, and 0.017 without."}}, "optB88-vdW": {"outcomes": {"50 to 75 °C": "unlimited growth", "100 to 650 °C": "unlimited growth, with solid C favoured"}, "°C": [100, 150, 200, 250, 300, 350, 400], "Ru in a cycle": [5.4, 120, 1800, 32000, 140000, 140000, 70000], "Ru from the precursor alone, with no sink for its carbon": [5.5, 210, 4700, 50000, 140000, 140000, 130000], "Ru from the precursor alone, if its residues can form solids, and its carbon graphite, with no barrier": [5.5, 210, 4700, 50000, 140000, 140000, 130000], "still_changing_in_the_last_cycle": "150 and 400 to 450 °C", "where_the_layer_swings_from_cycle_to_cycle_so_that_the_last_ones'_mean_is_given": "200 °C", "C left in broken ligands by its first dose": [0, 0, 0, 0, 0, 0, 0]}, "RPBE": {"outcomes": {"50 to 200 °C": "unlimited growth", "225 to 400 °C": "unlimited growth, with solid C favoured", "425 to 575 °C": "unlimited growth", "600 to 650 °C": "unlimited growth, with solid C favoured"}, "°C": [100, 150, 200, 250, 300, 350, 400], "Ru in a cycle": [770, 15000, 130000, 150000, 140000, 140000, 130000], "Ru from the precursor alone, with no sink for its carbon": [770, 15000, 130000, 150000, 140000, 140000, 130000], "Ru from the precursor alone, if its residues can form solids, and its carbon graphite, with no barrier": [770, 15000, 130000, 150000, 140000, 140000, 130000], "C left in broken ligands by its first dose": [0, 0, 0, 0, 0, 0, 0]}, "rev-vdW-DF2, if every adsorbate crowds every other": {"50 °C": "no growth of Ru", "75 to 100 °C": "unlimited growth", "125 to 650 °C": "unlimited growth, with solid C favoured"}}, "one_simulated_cycle": {"about": "Cycle 21 of rev-vdW-DF2's simulation at 75 °C, on each nm². Only the largest amounts are given.", "doses": [{"dose": "Ru(CO)5", "gases_given_off_less_taken_up": {"CO(g)": 4.7, "Ru(CO)5(g)": -1.1}, "left_after_its_purge": {"CO*": 3.0, "Ru(CO)5*": 2.1, "Ru(CO)4*": 0.13}}, {"dose": "CH3CH(CH3)OH", "gases_given_off_less_taken_up": {"CO(g)": 0.62, "Ru(CO)5(g)": 0.038}, "left_after_its_purge": {"CO*": 5.0, "Ru(CO)5*": 1.5, "Ru(CO)4*": 0.14}}]}, "simulated_window_up_to_400_°C": {"rev-vdW-DF2": "none", "r²SCAN+rVV10": "none", "optB88-vdW": "none", "RPBE": "none", "agreement": "No functional has one.", "rev-vdW-DF2, if every adsorbate crowds every other": "none"}}